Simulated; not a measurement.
{"formula": "Cu(OH)F", "space_group": "P2_1/c", "property": "magnetic ground state among collinear orders", "method": {"name": "r²SCAN+rVV10", "program": "dft", "known_error": "On insulators without a U in our tests, it told rightly whether a magnet has a net moment or is an antiferromagnet in 124 of 135, missed measured ordered moments by 0.4 μB on average, and gave an order to 9 of 22 that really have none. Its competing phases and elements may have used one too. Put on one zero, their energies agreed within 0.13 meV per atom in nine of ten, but about one magnetic run in fifty ended in another state."}, "notes": ["The moments are spins alone, and a site's is that within a sphere whose radius is about 0.4 of its atom's shortest bond.", "Without a U, the gap in r²SCAN+rVV10 of a compound with moments on an open d shell can be several times too narrow."], "caution": "Some of these results are doubtful; see the notes after them.", "values": {"magnetic_order": "antiferromagnetic", "kind_of_order_is_decided_in_this_method": true, "net_moment_μB_per_formula_unit": 0.0, "site_moments_μB": {"Cu": [0.71, -0.71], "F": [0.05, -0.05]}, "list_of_orders": [{"order": "the ground state's order (spins opposed in all of the Cu–Cu pairs at 2.94 Å, all at 3.10 Å and all at 4.83 Å)", "energy_meV_per_magnetic_atom": -1.1}, {"order": "spins opposed in none of the Cu–Cu pairs at 2.94 Å, none at 3.10 Å and all at 4.83 Å", "energy_meV_per_magnetic_atom": -0.8}, {"order": "spins opposed in none of the Cu–Cu pairs at 2.94 Å, all at 3.10 Å and none at 4.83 Å", "energy_meV_per_magnetic_atom": -0.5}, {"order": "spins opposed in none of the Cu–Cu pairs at 2.94 Å, all at 3.10 Å and all at 4.83 Å", "energy_meV_per_magnetic_atom": -0.1}, {"order": "parallel spins", "energy_meV_per_magnetic_atom": 0}]}, "structure": {"cell": {"a": 5.039, "b": 6.309, "c": 5.291, "beta": 113.61}, "sites": [["Cu", "4e", 0.01, 0.1208, 0.2428], ["O", "4e", 0.174, 0.6383, 0.6613], ["H", "4e", 0.3891, 0.6368, 0.7494], ["F", "4e", 0.2722, 0.1127, 0.6275]], "relaxed_in": "r²SCAN+rVV10", "starting_structure": "a measured one from the Crystallography Open Database"}, "ground_state": {"method": "r²SCAN+rVV10", "program": "dft", "energy_above_hull_meV_per_atom": 5}, "notes_on_the_results": {"notes": ["By their coarse meshes of k-points, the list's energies can be several meV off.", "The crystal lies 5 meV per atom above another structure of this formula, one from our own calculations in space group P2_12_12_1.", "Spins are opposed in all of the Cu–Cu pairs at 2.95 Å and in all at 3.11 Å. The spins form alternating (001) layers, 2.4 Å apart.", "This is the lowest state found from 14 collinear starts. The list's distances and energies, per Cu, are from rougher runs with fewer k-points, on the structure relaxed from parallel spins. With the two compared states relaxed and with the full k-points, this state lies 1.9 meV per Cu below parallel spins. The list leaves out further states, from −0.1 up."]}}